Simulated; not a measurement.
{"formula": "Li2InGaO4", "space_group": "P2/m", "property": "effective masses", "method": {"name": "r²SCAN without spin–orbit coupling or phonons, as the bare bands' conductivity masses, averaged over each edge's carriers at 300 K", "program": "The DFT code and BoltzTraP2 26.3.1", "known_error": "In our tests against HSE06 with spin–orbit coupling, r²SCAN's mean masses were 8% off for the electrons of 12 semiconductors and 13% off for the holes of nine, which were mostly too light."}, "notes": ["A carrier's mass is the harmonic mean over directions.", "The distance to the next band is the least at one k-point, among the states within 0.1 eV of the edge.", "The remaining notes are on the crystal's structure and ground state.", "The gap in r²SCAN is typically 20 to 30% too narrow, by our tests."], "values": {"electron_mass_mₑ": 0.39, "electron_masses_by_direction_mₑ": {"along c": 0.35, "along b": 0.36, "normal to the bc plane": 0.49}, "electron_density_of_states_mass_mₑ": 0.38, "effective_density_of_conduction_states_at_300_K_per_cm3": 6e+18, "conduction_bottom_at": "Γ", "distance_to_the_next_conduction_band_eV": 2.99, "hole_mass_mₑ": 2.0, "hole_masses_by_direction_mₑ": {"at 11° from [10−1]": 1.2, "along b": 2.6, "at 13° from [101]": 2.9}, "hole_density_of_states_mass_mₑ": 4.7, "effective_density_of_valence_states_at_300_K_per_cm3": 2.5e+20, "valence_top_at": "Γ", "distance_to_the_next_valence_band_eV": 0.04}, "structure": {"cell": {"a": 5.212, "b": 3.042, "c": 5.299, "beta": 110.08}, "sites": [["Li", "1a", 0, 0, 0], ["Li", "1f", 0, 0.5, 0.5], ["In", "1e", 0.5, 0.5, 0], ["Ga", "1g", 0.5, 0, 0.5], ["O", "2m", 0.2667, 0, 0.7323], ["O", "2n", 0.2707, 0.5, 0.2714]], "relaxed_in": "r²SCAN", "starting_structure": "a calculated one from the Alexandria database"}, "ground_state": {"method": "r²SCAN", "program": "dft", "energy_above_hull_meV_per_atom": 67, "magnetic_order": "none"}, "run_times": {"this_property": ["r²SCAN single point with band energies, 5 runs (8 atoms, 120 k-points): from 10 s (bands at 267 k-points) to 17 s (bands at 320 k-points) on 4 vCPUs (Intel Xeon), summing to 67 s.", "BoltzTraP2, band interpolation and Boltzmann transport (8 atoms, 5 bands, 723 irreducible k-points): 16 s on 4 vCPUs (AMD EPYC).", "Together these used 5.5 vCPU-minutes."]}}